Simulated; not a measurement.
{"formula": "Sc2Ir3Si", "space_group": "R-3m", "property": "optical response and colour of a metal", "method": {"name": "r²SCAN", "program": "dft", "known_error": "In our tests on 21 metals, its reflectance near 633 nm missed the measured one by 4 percentage points in the median, but by 19 to 28 in copper, TiN and AuAl₂, and in an earlier test by 38 in VN."}, "notes": ["The spectrum is that of independent particles, without local fields or spin–orbit coupling. The free electrons' damping isn't calculated, but taken as 0.1 eV. The transitions between bands are smeared by 0.1 eV, and their lifetimes, which would smooth peaks and dips, are left out.", "A reflectance is a flat surface's at normal incidence, and the colour is that of its mirror reflection in daylight. They and ε are means over polarisations. The film is free-standing and has that mean ε, and the sunlight is AM1.5G. The sphere is far smaller than the wavelength, and a value for a range is a mean over photon energy. The dip is the lowest clear local minimum from 390 to 750 nm, and its place is only rough.", "The lowest plasmon is taken as the first energy at which ε₁ rises through zero with an ε₂ under 2, or under 5 if that zero is sharp. The strongest peak of energy loss can lie far higher. Over 8 eV ε₁ often grazes zero, so the plasmon can be many eV wide, and another zero could have counted. Its energy hasn't been tested against measurement."], "caution": "The crystal's structure or ground state is in some doubt; see the notes after the results.", "structure": {"cell": {"a": 5.395, "c": 11.361}, "sites": [["Sc", "6c", 0, 0, 0.3732], ["Ir", "9d", 0.5, 0, 0.5], ["Si", "3a", 0, 0, 0]], "relaxed_in": "r²SCAN", "starting_structure": "a calculated one from the Alexandria database"}, "values": {"unscreened_plasma_energy_of_free_electrons_eV": 4.06, "least_unscreened_plasma_energy_over_polarisations_eV": 3.4, "polarisation_of_plasmon_and_onset": "along c", "lowest_plasmon_eV": 19.32, "interband_onset_eV": null, "reflectance_percent": {"450 nm": 56, "550 nm": 56, "633 nm": 59, "650 nm": 60}, "permittivity_at_633_nm": {"ε1": -0.81, "ε2": 25}, "dip_in_reflectance": {"wavelength_nm": 570, "reflectance_percent": 54}, "interband_ε2": {"0.5 eV": 51, "0.75 eV": 51, "1 eV": 39, "1.25 eV": 34, "1.5 eV": 29, "2 eV": 23, "3 eV": 13, "5 eV": 8.2}, "plasmonic_quality_−ε1/ε2_at_633_nm": 0.03, "colour_CIELAB": {"L*": 80, "a*": 0, "b*": 0, "C*": 0}, "sunlight_absorbed_by_an_opaque_piece_percent": 40, "daylight_through_a_10_nm_film_percent": 19, "width_of_hyperbolic_range_eV": 0.0, "absorption_of_a_small_sphere_in_water_um2_per_um3": {"400 to 700 nm": 14, "700 to 1350 nm": 3.6}, "mean_interband_ε2_from_800_to_2500_nm": 41}, "ground_state": {"method": "r²SCAN", "program": "dft", "energy_above_hull_meV_per_atom": 29, "magnetic_order": "none"}, "notes_on_the_results": {"notes": ["The free electrons' plasma energy is 4.06 eV (3.4 across c and 5.1 along c). The plasmon is given for light polarised along c, where the crystal conducts best. That polarisation's ε₁ first rises through zero at 3.13 eV, but with an ε₂ of 12 that is too damped to count as a plasmon. The lowest zero that is sharp, or has little loss, is the plasmon at 19.32 eV.", "For light polarised along c, the ε₂ of the transitions between bands is already over 1 at 0.3 eV, the lowest energy that is looked at, so no onset is given. A clear window, in which it stays under 1 just above the plasmon, is looked for only where the plasmon lies under 5 eV.", "At 633 nm, by axis, ε is 2.1 + 29i across c and −6.6 + 16i along c.", "The absorption of a small sphere of it in water has no strong, clear peak between 0.5 and 5 eV, but rises to 58 μm² per μm³ by 5 eV. The sphere's plasmon needs ε₁ near −3.5 and a small ε₂.", "From 0.56 eV to 2.32 eV, ε₁ is negative for one polarisation and positive for another, and that is the widest of several such stretches. But to count as hyperbolic it has to be larger in size than ε₂ in both, and no such range is 0.05 eV wide. Within that stretch it comes nearest at 1.15 eV, where ε is 16 + 28i across c and −29 + 50i along c.", "The remaining notes are on the crystal's structure and ground state.", "Another structure of this formula, one built by analogy with a form of Sc₂Co₃Si, in space group P6_3/mmc, lies 11 meV per atom below the crystal."]}, "run_times": {"this_property": ["r²SCAN single point with independent-particle optics (6 atoms, 676 k-points, 338-point k-mesh for the optics, 95 bands, k·p interpolation between the k-points): 41 s on 4 vCPUs (Intel Xeon)."]}}